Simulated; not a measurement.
{"formula": "Cu2Te2O5Br2", "space_group": "P-4", "property": "a calculation that gave no result", "of": {"calculation": "magnetocrystalline anisotropy", "settings": {"functional": "r2SCAN", "self-consistent": false}}, "method": {"name": "magnetocrystalline anisotropy, for the crystal as relaxed in r²SCAN+U (U = 3 eV on Cu)", "program": "dft"}, "notes": ["The remaining notes are on the crystal's structure and ground state.", "In our tests on ten oxides and oxychlorides of divalent Cu, the gap in r²SCAN with a U missed measured ones by 0.4 eV on average, and was from 1.0 too narrow to 0.4 too wide.", "r²SCAN+U can choose the wrong magnetic order, or give one to a crystal that really has none."], "structure": {"cell": {"a": 7.913, "c": 6.376}, "sites": [["Cu", "4h", 0.0341, 0.2189, 0.153], ["Te", "4h", 0.1347, 0.3178, 0.6345], ["Br", "4h", 0.2615, 0.4145, 0.1812], ["O", "2g", 0, 0.5, 0.7514], ["O", "4h", 0.0338, 0.746, 0.4417], ["O", "4h", 0.0638, 0.1687, 0.8548]], "relaxed_in": "r²SCAN+U (U = 3 eV on Cu)", "starting_structure": "a measured one from the Crystallography Open Database"}, "ground_state": {"method": "r²SCAN+U", "program": "dft", "energy_above_hull_meV_per_atom": 0, "magnetic_order": "antiferromagnetic"}, "notes_on_the_results": {"notes": ["The anisotropy is not settled, since second variation couldn't be solved, and self-consistent runs alone aren't made for an order of so low a symmetry. The finest k-mesh has 18 points, with a smearing of 0.05 eV."]}, "run_times": {"this_calculation": ["r²SCAN single point with force-theorem magnetic anisotropy, stopped by an error (44 atoms, 18 k-points, spin-polarised): 9.6 min on 16 vCPUs (AMD EPYC).", "r²SCAN single point (44 atoms, 18 k-points, spin-polarised): 62 s on 16 vCPUs (AMD EPYC).", "pymatgen, Ewald sums of magnetic dipoles: 2 s on 4 vCPUs (AMD EPYC).", "Together these used 2.8 vCPU-hours."]}}